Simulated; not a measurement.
{"formula": "MgTiO3", "space_group": "R-3", "property": "each d shell's own U and V, and the gap and moments with them", "method": {"name": "linear response for U and V in r²SCAN, starting from the crystal as relaxed in r²SCAN", "program": "dft", "settings": {"element": "Ti"}, "run_in": "r²SCAN+U+V", "as_run": ["The DFT code calculated U and V by linear response in r²SCAN, without spin and with no atom moved, and repeated that until they were self-consistent."], "by_quantity": ["band gap: r²SCAN with its own U and V"], "in_general": "U, the repulsion within a d shell, and V, that with the ligands' p shells, come from their occupations' response to shifted levels, self-consistently in r²SCAN, on the ground state's structure and magnetic order. A U belongs to its functional and orbitals, here the 2+ ions'. Gaps missed measured ones by 0.4 eV on average in chlorides, bromides and chalcogenides, and 1 in oxides. MnF₂'s is over 3 eV too narrow. The DFT code calculates the states, their responses and each U and V. Our own scripts take means, gaps and orbitals' shares from its outputs, and the middle of any V that it gives only as a range.", "caveats": ["U and V are calculated, but the orbitals on which they act were chosen here partly for giving gaps nearer to some measured ones, perhaps including this crystal's."]}, "notes": ["The DFT code calculated U and V by linear response in r²SCAN, without spin and with no atom moved, and repeated that until they were self-consistent."], "structure": {"cell": {"a": 5.054, "c": 13.879}, "sites": [["Mg", "6c", 0, 0, 0.1454], ["Ti", "6c", 0, 0, 0.356], ["O", "18f", 0.0177, 0.3717, 0.92]], "relaxed_in": "r²SCAN", "starting_structure": "a measured one from the Crystallography Open Database"}, "values": {"mean_U_by_linear_response_in_r²SCAN_in_eV": 5.64, "mean_V_to_the_ligands_by_linear_response_in_r²SCAN_in_eV": 1.11, "band_gap_by_r²SCAN+U+V_in_eV": 5.38, "band_gap_by_r²SCAN+U_with_its_own_U_and_no_V_in_eV": 4.84, "largest_moment_of_an_atom_by_r²SCAN+U+V_in_μB": 0}, "notes_on_the_results": {"notes": ["U: Ti 5.64 eV. V: Ti–O 1.26 eV at 1.86 Å and 0.97 eV at 2.10 Å.", "Raising the d levels of one Ti atom drives electrons out of its shell at 0.303 per eV with the potential held, and at 0.117 once the other electrons have responded. U is roughly the difference of those two rates' reciprocals.", "Occupations of the natural d orbitals, out of 1: Ti, 1.92 electrons, 0.28 × 2, 0.14 × 3 of each spin.", "Band gap: U and V give 5.38 eV, the same U alone gives 4.84 eV, and plain r²SCAN gives 4.06 eV.", "Within 0.3 eV of the k-mesh's band edges, the valence band is 96% O p and 3% Ti d, and the conduction band 86% Ti d and 10% O p. Here d is counted on the 2+ ions' orbitals."]}, "run_times": {"this_calculation": ["r²SCAN+U+V self-consistent Hubbard parameters by DFPT with ground states and bands (10 atoms, 16 k-points, 16-point q-mesh): 5.5 min on 4 vCPUs (Intel Xeon)."]}}